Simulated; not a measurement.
{"property": "binding energies and charge levels of a defect pair", "host": "fluorite CaF₂", "formula": "CaF2", "space_group": "Fm-3m", "defect": "a vacancy of Ca next to an interstitial F", "symbol": "v_Ca–F_i", "method": "The defects' values and the gaps are calculated by DFT, and not measured. The main ones are the hybrid HSE06's, with PBE0's and r²SCAN's beside them where those were obtained. The program is the DFT code (and for some runs version 0.2.0), a plane-wave PAW code, at 420 eV, with one mean-value k-point in each supercell. In every functional the cell is held at r²SCAN's lattice, and the host's sites and the distances between them are r²SCAN's. At each charge r²SCAN relaxed many starts in the small cell (sites, bonds made or broken, spins and random moves), and the best of those in the main cell. HSE06 then relaxed the best few at the charges that might be stable, with further starts where a carrier might settle on one atom. PBE0, whose gap is wider, relaxed HSE06's lowest states again. Charged cells have Kumagai and Oba's correction (Phys. Rev. B 89, 195205), by our own code, with the static permittivity. Band edges are the perfect crystal's in the same functional, a hybrid's from a coarse mesh plus r²SCAN's change to a fine one, and they aren't shifted to the measured gap. As a check of the size, r²SCAN's lowest structures were relaxed again in the large cell. There is no spin–orbit coupling, dispersion term or vibrational energy. Each run's spin is collinear and fixed. Open shells with no net spin were tried only on dangling bonds in a covalent crystal, or where some moments had turned over by themselves. Holes on separate anions were mostly tried only with parallel spins, so their net spin is undecided.", "known_error": "Against 60 measured levels of pairs, most of them in Si and none a deep one in an oxide, this method's HSE06 missed by 0.09 eV on average and by at most 0.42, so close levels or spins may be in the wrong order, and 14 of the 60 came out metastable or at or beyond a band's edge. Against 18 measured binding energies HSE06 missed by 0.21 eV on average and by at most 0.74, nearly always binding too strongly. Other functionals' values weren't checked against measurements. Levels in wide-gap oxides and nitrides are probably less sure, since they move with the share of exact exchange. The large cell moved about 95% of r²SCAN's levels and bindings by 0.09 eV or less, though it tends to move a layered host's further. Searching 61 defects again, with three times the random moves, found a lower state in HSE06 for 5 of them, by 0.2 to 0.5 eV, and at 7 of 183 stable charges.", "definitions": "The two parts are nearest neighbours of their kinds of site, and an interstitial lies beside its partner or on an atom beside it. A binding energy is the separate parts' energy less the pair's, so it's positive where they attract. At a fixed charge the parts share it in the cheapest way that their counted states allow, which may leave a hole (h⁺) or an electron (e⁻) to the crystal. At a given Fermi level each has its own stable charge, and electrons come and go at that level. A neutral defect is the lowest of its neutral state and its charged ones with their carriers given to the crystal, at the band's edge or self-trapped. Each charge has the lowest sites, shape and spin that were found for it, so a level may join states on unlike sites. Levels are thermodynamic. Stable charges, structures and unlabelled values are HSE06's. A level at or just beyond an edge is of a localised state, and may lie inside the real gap, above all where HSE06's is too narrow. Another functional's values are for the same charges, from its own valence band, and may lie outside its own gap. They're left out where no such state was obtained in it, or its lowest isn't counted. A state isn't counted if a carrier has over 30% of its weight spread on the far half of the atoms, so shallow, hydrogen-like levels are missing, and such a donor or acceptor shows as charged across the gap. Nor is one in which the host breaks down at an extreme charge, by joining its anions with more holes than the parts bring or by further atoms leaving their sites, though most that have a milder charge's shape do count, as do most pairs with v_O at +2. Such states weren't searched in full. A state's energy is its cell's less the perfect cell's, with its electrons exchanged at the valence band's top and no reservoir for its atoms. Its nearest atoms are in Å from its middle. An atom's moment is the spin in its share of the cell, which can be a neighbour's dangling bond's. A small v is a vacancy.", "notes_with_values_in_HSE06_unless_they_name_another_method": ["Some of these results are doubtful; see the notes after them."], "band_gap_eV": {"HSE06": 9.45, "PBE0": 10.22, "r2SCAN": 8.03}, "binding_energies": {"at_fixed_charge": [{"reaction": "v_Ca(+1) + F_i(+1) → v_Ca–F_i(+2)", "binding_eV": {"HSE06": 0.61, "r2SCAN": 0.68}}, {"reaction": "v_Ca(+1) + F_i(0) → v_Ca–F_i(+1)", "binding_eV": {"HSE06": 0.8, "r2SCAN": 0.93}}, {"reaction": "v_Ca(0) + F_i(0) → v_Ca–F_i(0)", "binding_eV": {"HSE06": 1.06, "PBE0": 1.05, "r2SCAN": 0.93, "r2SCAN_in_the_large_cell": 0.98}}, {"reaction": "v_Ca(-1) + F_i(0) → v_Ca–F_i(-1)", "binding_eV": {"HSE06": 1.27, "PBE0": 1.26, "r2SCAN": 0.83, "r2SCAN_in_the_large_cell": 0.8}}, {"reaction": "v_Ca(-2) + F_i(0) → v_Ca–F_i(-2)", "binding_eV": {"HSE06": 0.42, "PBE0": 0.42, "r2SCAN": 0.42, "r2SCAN_in_the_large_cell": 0.42}}, {"reaction": "v_Ca(-2) + F_i(-1) → v_Ca–F_i(-3)", "binding_eV": {"HSE06": -0.78, "PBE0": -0.78, "r2SCAN": -0.79, "r2SCAN_in_the_large_cell": -0.81}}], "by_fermi_level_in_HSE06": [{"fermi_level": "the host's own trapped hole's", "reaction": "v_Ca(+1) + F_i(+1) → v_Ca–F_i(+2)", "doubt": "Undecided, since in HSE06 it would move by -0.4 eV with the rearranged states that aren't counted.", "binding_eV": {"HSE06": 0.61}}, {"fermi_level": "mid-gap", "reaction": "v_Ca(-2) + F_i(-1) → v_Ca–F_i(-3)", "binding_eV": {"HSE06": -0.78}}, {"fermi_level": "the conduction band's bottom", "reaction": "v_Ca(-2) + F_i(-1) → v_Ca–F_i(-3)", "binding_eV": {"HSE06": -0.78}}], "between_neutral_defects_in_HSE06": {"binding_eV": {"HSE06": 1.06}, "with_their_carriers_in_the_crystal": []}}, "stable_charges_in_HSE06": [2, 1, 0, -1, -2, -3], "charge_transition_levels": [{"transition": "(+2/+1)", "above_valence_band_eV": {"HSE06": 0.57, "PBE0": 0.96, "r2SCAN": -0.41, "r2SCAN_in_the_large_cell": -0.39}, "below_conduction_band_in_HSE06_eV": 8.88}, {"transition": "(+1/0)", "above_valence_band_eV": {"HSE06": 0.86, "PBE0": 1.26, "r2SCAN": 0.13, "r2SCAN_in_the_large_cell": 0.14}, "below_conduction_band_in_HSE06_eV": 8.59}, {"transition": "(0/-1)", "above_valence_band_eV": {"HSE06": 1.43, "PBE0": 1.82, "r2SCAN": 0.52, "r2SCAN_in_the_large_cell": 0.55}, "below_conduction_band_in_HSE06_eV": 8.02}, {"transition": "(-1/-2)", "above_valence_band_eV": {"HSE06": 2.69, "PBE0": 3.08, "r2SCAN": 1.42, "r2SCAN_in_the_large_cell": 1.37}, "below_conduction_band_in_HSE06_eV": 6.76}, {"transition": "(-2/-3)", "above_valence_band_eV": {"HSE06": 3.16, "PBE0": 3.56, "r2SCAN": 2.21, "r2SCAN_in_the_large_cell": 2.25}, "below_conduction_band_in_HSE06_eV": 6.29}], "parts_alone": {"v_Ca": {"stable_charges_in_HSE06": [1, 0, -1, -2], "charge_transition_levels": [{"transition": "(+1/0)", "above_valence_band_eV": {"HSE06": 1.12, "r2SCAN": 0.13}, "below_conduction_band_in_HSE06_eV": 8.33}, {"transition": "(0/-1)", "above_valence_band_eV": {"HSE06": 1.64, "PBE0": 2.04, "r2SCAN": 0.42, "r2SCAN_in_the_large_cell": 0.37}, "below_conduction_band_in_HSE06_eV": 7.81}, {"transition": "(-1/-2)", "above_valence_band_eV": {"HSE06": 1.84, "PBE0": 2.23, "r2SCAN": 1.0, "r2SCAN_in_the_large_cell": 0.99}, "below_conduction_band_in_HSE06_eV": 7.61}]}, "F_i": {"stable_charges_in_HSE06": [1, 0, -1], "charge_transition_levels": [{"transition": "(+1/0)", "above_valence_band_eV": {"HSE06": 0.77, "PBE0": 1.16, "r2SCAN": -0.15, "r2SCAN_in_the_large_cell": -0.15}, "below_conduction_band_in_HSE06_eV": 8.68}, {"transition": "(0/-1)", "above_valence_band_eV": {"HSE06": 1.97, "PBE0": 2.36, "r2SCAN": 1.01, "r2SCAN_in_the_large_cell": 1.02}, "below_conduction_band_in_HSE06_eV": 7.48}]}}, "states": [{"method": "HSE06", "charge": 2, "stable_for_fermi_levels_eV": [0.0, 0.57], "net_spin_μB": 1, "structure": "One F lies between the sites, with 1 F at 1.44 Å and 1 Ca at 2.56 Å. One F lies between the sites, with 1 F at 1.43 Å. A 4-fold site of F is empty, 2.57 Å from the F and 1.57 Å from the F. An 8-fold site of Ca is empty, 1.52 Å from the F and 1.46 Å from the F. The two empty sites are 2.35 Å apart. Those two atoms are 2.55 Å apart. Of the host's other atoms, these have drawn apart: Ca–F from 2.35 to 3.41 Å. Its largest moments, in μB, are 0.62 on F and 0.37 on F.", "energy_eV": {"HSE06": 1026.051}, "of_which_Kumagai_Oba_correction_eV": 0.582, "nearest_atoms": ["F -0.43 0.16 -1.43", "F 0.44 0.23 0.97", "F 1.47 -0.77 0.88", "F -0.26 -1.24 -1.11", "F 1.92 1.72 -1.05", "F -0.81 2.02 -1.99", "F -0.82 1.86 1.02", "F 2.19 1.94 0.87", "F -3.16 -0.91 0.93", "F -0.73 -0.92 3.42", "F -0.72 -3.38 0.96", "Ca -2.15 0.58 2.36", "Ca -2.13 0.62 -3.29", "Ca 0.67 -2.42 2.49", "Ca -2.25 -2.44 -0.45", "F 2.19 -1.03 -1.95", "F -3.19 -0.90 -1.84", "F -0.67 -0.86 -4.29", "F 2.05 -0.90 3.56", "Ca 0.66 3.22 2.25", "Ca 0.80 -2.31 -3.24"], "next_state_found": {"method": "HSE06", "higher_by_eV": {"HSE06": 0.04}, "net_spin_μB": 1, "structure": "One F lies between the sites, with 1 F at 1.43 Å and 1 Ca at 2.56 Å. One F lies between the sites, with 1 F at 1.43 Å. A 4-fold site of F is empty, 3.82 Å from the F and 1.57 Å from the F. An 8-fold site of Ca is empty, 1.53 Å from the F and 1.37 Å from the F. The two empty sites are 2.35 Å apart. Those two atoms are 2.76 Å apart. Of the host's other atoms, these have drawn apart: Ca–F from 2.35 to 3.34 Å. Its largest moments, in μB, are 0.52 on F and 0.47 on F."}}, {"method": "HSE06", "charge": 1, "stable_for_fermi_levels_eV": [0.57, 0.86], "net_spin_μB": 2, "structure": "One F lies 0.52 Å from an 8-fold site of Ca, with 1 F at 1.38 Å. Its largest moments, in μB, are 0.56 on F, 0.50 on F, 0.49 on F and 0.43 on F.", "energy_eV": {"HSE06": 1026.625}, "of_which_Kumagai_Oba_correction_eV": 0.056, "nearest_atoms": ["F 0.00 0.00 0.00", "F 0.76 -0.82 0.80", "F -1.73 1.64 0.79", "F -1.71 1.45 -1.15", "F 1.25 -1.26 -1.83", "F 1.22 1.84 1.33", "F -1.91 -1.23 1.33", "F -1.65 -1.52 -1.56", "F 1.14 1.85 -1.72", "F -1.71 -3.45 -1.62"], "next_state_found": {"method": "HSE06", "higher_by_eV": {"HSE06": 0.05}, "net_spin_μB": 0, "structure": "One F lies between the sites, with 1 F at 1.42 Å. One F lies between the sites, with 1 F at 1.46 Å and 1 Ca at 2.54 Å. A 4-fold site of F is empty, 1.60 Å from the F and 2.61 Å from the F. An 8-fold site of Ca is empty, 1.40 Å from the F and 1.54 Å from the F. The two empty sites are 2.35 Å apart. Those two atoms are 2.54 Å apart. Of the host's other atoms, these have drawn apart: Ca–F from 2.35 to 3.39 Å."}}, {"method": "HSE06", "charge": 0, "stable_for_fermi_levels_eV": [0.86, 1.43], "net_spin_μB": 1, "structure": "One F lies 0.52 Å from an 8-fold site of Ca, with 1 F at 1.38 Å. Its largest moments, in μB, are 0.54 on F and 0.45 on F.", "energy_eV": {"HSE06": 1027.486}, "of_which_Kumagai_Oba_correction_eV": 0, "nearest_atoms": ["F 0.00 0.00 0.00", "F 0.78 -0.79 0.81", "F -1.61 1.61 -1.02", "F 1.26 -1.27 -1.80", "F -1.71 1.71 0.92", "F -1.86 -1.23 1.32", "F 1.23 1.85 1.34", "F 1.16 1.81 -1.73", "F -1.81 -1.16 -1.76"], "next_state_found": {"method": "HSE06", "higher_by_eV": {"HSE06": 0.14}, "net_spin_μB": 1, "structure": "One F lies between the sites, with 1 F at 1.40 Å and 1 Ca at 2.68 Å. An 8-fold site of Ca is empty, 1.35 Å from the F. Of the host's other atoms, these have drawn apart: Ca–F from 2.35 to 3.38 Å. Its largest moments, in μB, are 0.49 on F and 0.49 on F."}}, {"method": "HSE06", "charge": -1, "stable_for_fermi_levels_eV": [1.43, 2.69], "net_spin_μB": 0, "structure": "One F lies 0.37 Å from an 8-fold site of Ca, with 1 F at 1.38 Å.", "energy_eV": {"HSE06": 1028.918}, "of_which_Kumagai_Oba_correction_eV": 0.36, "nearest_atoms": ["F 0.00 0.00 0.00", "F 0.79 -0.80 0.80", "F 1.35 1.76 1.36", "F -1.76 -1.34 1.37", "F 1.36 -1.36 -1.76", "F 1.29 1.71 -1.70", "F -1.70 -1.28 -1.72", "F -1.71 1.71 1.30", "F -1.68 1.69 -1.65"], "next_state_found": {"method": "HSE06", "higher_by_eV": {"HSE06": 0.2}, "net_spin_μB": 0, "structure": "One F lies between the sites, with 1 F at 1.40 Å and 1 Ca at 2.73 Å. An 8-fold site of Ca is empty, 1.30 Å from the F. Of the host's other atoms, these have drawn apart: Ca–F from 2.35 to 3.39 Å."}}, {"method": "HSE06", "charge": -2, "stable_for_fermi_levels_eV": [2.69, 3.16], "net_spin_μB": 1, "structure": "One F lies between the sites, with 4 F at 1.90 to 2.42 Å and 3 Ca at 2.50 to 2.52 Å. An 8-fold site of Ca is empty, 4.26 Å from the F. Its largest moments, in μB, are 0.52 on F and 0.48 on F.", "energy_eV": {"HSE06": 1031.611}, "of_which_Kumagai_Oba_correction_eV": 1.162, "nearest_atoms": ["F 1.23 -1.23 -1.23", "F 0.14 -0.13 -0.13", "F 0.05 -0.04 -2.97", "F 0.05 -2.97 -0.04", "F 2.97 -0.05 -0.05", "Ca -1.24 -1.50 -1.50", "Ca 1.51 1.25 -1.51", "Ca 1.51 -1.51 1.25", "F 0.26 2.72 2.72", "F -2.72 -0.26 2.73", "F -2.72 2.73 -0.26", "F -2.69 -0.28 -0.28", "F 0.29 2.68 -0.29", "F 0.29 -0.29 2.68", "F -2.73 2.73 2.73", "F 0.09 -2.89 -2.89", "F 2.89 -0.08 -2.90", "F 2.89 -2.90 -0.08", "F 2.83 -2.83 -2.83", "Ca 4.17 -1.47 -1.47", "Ca 1.47 -1.47 -4.19", "Ca 1.47 -4.19 -1.47"], "next_state_found": {"method": "HSE06", "higher_by_eV": {"HSE06": 0.07}, "net_spin_μB": 1, "structure": "One F lies between the sites, with 1 F at 1.92 Å and 2 Ca at 2.52 to 2.53 Å. An 8-fold site of Ca is empty, 2.30 Å from the F. Its largest moments, in μB, are 0.65 on F and 0.33 on F."}}, {"method": "HSE06", "charge": -3, "stable_for_fermi_levels_eV": [3.16, 9.45], "net_spin_μB": 0, "structure": "One F lies between the sites, with 8 F at 2.46 to 2.56 Å and 4 Ca at 2.48 to 2.67 Å. An 8-fold site of Ca is empty, 4.82 Å from the F.", "energy_eV": {"HSE06": 1034.776}, "of_which_Kumagai_Oba_correction_eV": 2.305, "nearest_atoms": ["F -1.39 1.39 -1.39", "F 0.09 -0.08 0.10", "F -2.81 2.81 -2.80", "Ca -1.34 1.33 -3.87", "F -2.79 -0.15 -2.75", "F 0.14 2.78 -2.77", "F -2.77 2.78 0.14", "Ca -3.90 1.34 -1.33", "Ca -1.34 3.90 -1.34", "F 0.12 -0.12 -2.76", "F 0.11 2.78 0.11", "F -2.78 -0.11 0.13", "F 2.87 -2.87 2.88", "F 2.86 -2.85 -0.13", "F 2.88 0.10 2.88", "F -0.11 -2.88 2.89", "F -0.15 -2.90 -0.14", "F 2.92 0.14 -0.16", "F -0.15 0.15 2.91", "Ca -1.27 -1.27 -1.26", "Ca 1.28 1.27 -1.26", "Ca -1.27 1.28 1.28"], "next_state_found": {"method": "HSE06", "higher_by_eV": {"HSE06": 0.15}, "net_spin_μB": 0, "structure": "One F lies between the sites, with 5 Ca at 2.44 to 2.53 Å and 7 F at 2.47 to 2.65 Å. An 8-fold site of Ca is empty, 2.86 Å from the F."}}], "search": {"charges_tried": [-5, -4, -3, -2, -1, 0, 1, 2, 3], "r2SCAN_relaxations_in_the_small_cell": 740, "r2SCAN_relaxations_in_the_main_cell": 89, "HSE06_relaxations": 77}, "host_crystal": {"lattice": "relaxed in r²SCAN", "primitive_cell_Å": ["2.7193 -2.7193 0.0000", "-2.7193 0.0000 -2.7193", "2.7193 2.7193 0.0000"], "atoms_Å": ["Ca 0.0000 0.0000 0.0000", "F 1.3596 -1.3596 -1.3596", "F 1.3596 1.3596 -1.3596"], "static_permittivity_in_r2SCAN_xx_yy_zz": [7.2, 7.2, 7.2], "supercells": {"small": {"atoms": 72, "nearest_image_Å": 10.2}, "main": {"atoms": 120, "nearest_image_Å": 12.8, "matrix": [[-4, -3, -1], [-2, 2, 1], [-2, -3, -4]], "k_point": [0.23, -0.23, 0.25]}, "large": {"atoms": 240, "nearest_image_Å": 16.3}}}, "notes_on_the_results": {"notes_with_values_in_HSE06_unless_they_name_another_method": ["v_Ca–F_i(+2) has more of the host's atoms off their sites than at -3, so its further carriers may be held by the rearranged host as much as by the defect.", "v_Ca–F_i(+1) has another spin within 0.1 eV, so its spin is undecided.", "v_Ca–F_i(-3) fits a point charge poorly, so its correction may be off by 0.2 eV, by a rough estimate.", "v_Ca–F_i(+1) has a state in which atoms of the host have joined or left their sites to take the further holes, which isn't counted. It would lie under the less positive charges for a Fermi level below 1.00 eV. The state that is given lies 0.14 eV above it.", "v_Ca(+1) has more of the host's atoms off their sites than at -2, so its further carriers may be held by the rearranged host as much as by the defect.", "v_Ca(+1) wasn't searched in full, and its shape wasn't carried to further charges or to pairs, so a pair's binding against it may be too weak.", "v_Ca(0) has more of the host's atoms off their sites than at -2, so its further carriers may be held by the rearranged host as much as by the defect.", "v_Ca(+2) has a state in which atoms of the host have joined or left their sites to take the further holes, which isn't counted. It would lie under the less positive charges for a Fermi level below 0.76 eV.", "F_i(+1) has another spin within 0.1 eV, so its spin is undecided.", "F_i(+1) has more of the host's atoms off their sites than at -1, so its further carriers may be held by the rearranged host as much as by the defect.", "In HSE06 the host traps a hole by itself, 0.40 eV from the band's edge, so a further one that a defect holds no more than 0.05 eV deeper isn't counted."]}, "run_times": ["search of many r²SCAN relaxations, four at a time, in the small cell, 14 runs (71 to 73 atoms): 798 to 4,059 s each on 16 vCPUs (AMD EPYC).", "r²SCAN relaxation, in the main cell, 90 runs: 35 to 298 s each on 8 vCPUs (AMD EPYC, Intel Xeon).", "HSE06 band edges, in the primitive cell (3 atoms): 7 s on 32 vCPUs (AMD EPYC).", "r²SCAN band edges, in the primitive cell, 2 runs (3 atoms): 5 to 17 s each on 32 vCPUs (AMD EPYC).", "HSE06 relaxation, in the main cell, 77 runs: 5 to 37 s each on one H100.", "r²SCAN relaxation, in the large cell, 7 runs: 4 to 10 s each on one H100.", "PBE0 relaxation, in the main cell, 7 runs: 5 to 8 s each on one H100.", "PBE0 band edges, in the primitive cell (3 atoms): 6 s on 32 vCPUs (AMD EPYC)."]}